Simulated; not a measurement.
{"formula": "Ba2CuUO6", "space_group": "I4/mmm", "property": "Bader charges", "method": {"name": "r²SCAN+U (U = 3 eV on Cu), with Bader's analysis of the density", "program": "our DFT code", "known_error": "In our tests on over 100 crystals, our DFT code's and VASP's mean charges of an element differed by 0.01 e in the median, and by about 0.3 e at most, in perchlorates, where our DFT code's match a calculation with all the electrons."}, "notes": ["A Bader charge is not an oxidation state: in a salt it's usually smaller, and in an alloy it also counts how the atoms share the space.", "Our own script averages the atoms' charges, and gives any maximum of the density on a bond between two like atoms of a non-metal or metalloid to those atoms.", "The values leave out spin–orbit coupling.", "The remaining notes are on the crystal's structure and ground state.", "In our tests on ten oxides and oxychlorides of divalent Cu, the gap in r²SCAN with a U missed measured ones by 0.4 eV on average, and was from 1.0 too narrow to 0.4 too wide.", "With spin–orbit coupling a gap in r²SCAN+U is usually too narrow, so it needn't be nearer the real one than the gap without.", "r²SCAN+U can choose the wrong magnetic order, or give one to a crystal that really has none."], "values": {"mean_charges_e": {"Ba": 1.61, "Cu": 1.23, "U": 2.87, "O": -1.22}, "mean_basin_volumes_Å3": {"Ba": 22.8, "Cu": 9.3, "U": 13.5, "O": 13.4}}, "structure": {"cell": {"a": 5.784, "c": 8.894}, "sites": [["Ba", "4d", 0, 0.5, 0.25], ["Cu", "2a", 0, 0, 0], ["U", "2b", 0, 0, 0.5], ["O", "4e", 0, 0, 0.2724], ["O", "8h", 0.2431, 0.2431, 0]], "relaxed_in": "r²SCAN+U (U = 3 eV on Cu)", "starting_structure": "a calculated one from the Materials Project"}, "ground_state": {"method": "r²SCAN+U", "program": "our DFT code", "energy_above_hull_meV_per_atom": 16, "magnetic_order": "antiferromagnetic"}, "run_times": {"this_property": ["Our DFT code, r²SCAN+U single point with Bader charges (20 atoms, 216 k-points, spin-polarised): 31 s on 16 vCPUs (AMD EPYC)."]}}